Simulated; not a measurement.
{"formula": "Rb4Pd3Br10", "space_group": "I4/mmm", "property": "band gap", "method": {"name": "HSE06, without phonons or spin–orbit coupling", "program": "dft", "known_error": "In our one test on a magnet of a 4d or 5d metal HSE06's gap was about 2 eV wider than the measured one, and in 44 magnetic insulators of 3d metals it missed by 0.7 eV on average."}, "notes": ["Whether the gap is direct is judged in the zone of the magnetic cell, which is twice as large as the crystal's primitive cell and folds its bands.", "The remaining notes are on the crystal's structure and ground state.", "Without a U, r²SCAN+rVV10 can turn an insulating oxide or halide with moments into a metal.", "r²SCAN+rVV10 can give a metal moments that are too large, or that the real one lacks, and can choose the wrong order."], "structure": {"cell": {"a": 5.202, "c": 37.316}, "sites": [["Rb", "4e", 0, 0, 0.3003], ["Rb", "4e", 0, 0, 0.4316], ["Pd", "2a", 0, 0, 0], ["Pd", "4e", 0, 0, 0.1394], ["Br", "4c", 0, 0.5, 0], ["Br", "4e", 0, 0, 0.0704], ["Br", "4e", 0, 0, 0.2093], ["Br", "8g", 0, 0.5, 0.1375]], "relaxed_in": "r²SCAN+rVV10", "starting_structure": "a calculated one from the Alexandria database"}, "values": {"band_gap_eV": 0.64, "gap_type": "indirect", "least_direct_gap_eV": 1.21, "sizes_of_the_largest_moments_within_atomic_spheres_μB": {"Pd": 0.85}}, "ground_state": {"method": "r²SCAN+rVV10", "program": "dft", "energy_above_hull_meV_per_atom": 0, "band_gap_eV": 0.0, "magnetic_order": "antiferromagnetic"}, "notes_on_the_results": {"notes": ["The structure was relaxed as a metal's, since r²SCAN+rVV10 leaves it no gap."]}, "run_times": {"this_property": ["HSE06 single point with band energies, 4 runs (34 atoms, 9 k-points, spin-polarised): from 1.9 min (bands at 10 k-points) to 3.9 min (bands at 21 k-points) on 32 vCPUs (Intel Xeon), summing to 9.6 min.", "PBEsol+U single point (34 atoms, 6 k-points, spin-polarised): 29 s on 4 vCPUs (Intel Xeon).", "HSE06 single point (34 atoms, 9 k-points, spin-polarised): 85 s on 32 vCPUs (Intel Xeon).", "Together these used 5.9 vCPU-hours."]}}